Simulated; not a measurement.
{"formula": "CsYCdSe3", "space_group": "Cmcm", "property": "an insulator's band gap by Slater's half-occupation idea, a semilocal stand-in for GW", "method": {"name": "the DFT-1/2 method, starting from the crystal as relaxed in r²SCAN+rVV10", "program": "VASP 6.6.1; Quantum ESPRESSO 7.5 for the free atoms' tabulated potentials", "run_in": "PBEsol-1/2", "in_general": "Ferreira, Marques and Teles's method (2008) adds to PBEsol the change in an atom's potential on losing half an electron, cut off to give the widest gap. It is self-consistent, without spin–orbit coupling. Against Tran and Blaha's measured gaps (2017), ours average 0.3 eV too wide for 32 semiconductors (at worst 1.0), and too narrow for five wide-gap oxides (0.5), seven wide-gap halides (1.0), and copper(I) oxide and halides (0.9). Quantum ESPRESSO's atomic code gives that change in the potential, and VASP the levels. Our own scripts trim the change, add it to the PAW data, choose the shells and radii, and find the band edges.", "caveats": ["Its base functional and its rule for d shells were kept here partly because the alternatives overshot measured gaps further, and this crystal may have been among those compared."]}, "structure": {"cell": {"a": 4.247, "b": 15.82, "c": 11.094}, "sites": [["Cs", "4c", 0, 0.2571, 0.25], ["Y", "4a", 0, 0, 0], ["Cd", "4c", 0, 0.5431, 0.25], ["Se", "4c", 0, 0.9407, 0.25], ["Se", "8f", 0, 0.379, 0.5444]], "relaxed_in": "r²SCAN+rVV10", "starting_structure": "a measured one from the Crystallography Open Database"}, "values": {"band_gap_in_PBEsol-1/2_in_eV": 3.5, "excess_of_the_least_direct_gap_over_the_band_gap_in_PBEsol-1/2_in_eV": 0}, "notes_on_the_results": {"notes": ["Band gap in PBEsol-1/2, by VASP, on the structure that r²SCAN+rVV10 gave: 3.50 eV, direct, at Γ.", "In plain PBEsol, the valence top's projection on the atoms' orbitals is 92% Se p. Half an electron was taken from Se 4p.", "The radius was scanned on a coarser k-mesh, where plain PBEsol gives a gap of 2.05 eV. With Se 4p's potential cut off at 1.66, 1.94 and 2.27 Å, the gap is 3.19, 3.48 and 3.40 eV, so 2.03 Å was taken, at the peak of a curve through those.", "With the correction, the projection is 90% Se p at the valence top, and 42% Cd s, 21% Se p and 20% Se s at the conduction bottom. Only 55% of the bottom projects on the atoms' orbitals, so much of it lies outside their spheres, which those shares don't show.", "Band gap in r²SCAN+rVV10 itself, by our DFT code in the ground state: 2.66 eV, indirect, from Γ to the zone-boundary point k = (0, 1, 0). Here k is in the reciprocal axes of the conventional cell."]}, "run_times": {"this_calculation": ["VASP, PBEsol-1/2 ground state and band-edge search, with the coarser runs that choose the correction (12 atoms, 24 k-points): 3.0 min on 16 vCPUs (AMD EPYC)."]}}